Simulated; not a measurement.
{"series": "dissociative adsorption, as the face changes (reaction: B(CH₃)₃(g) → B(CH₃)₂* + CH₃*; crystal: 4H-SiC; cover of the other sites: H)", "what_changes": "the face", "about": "These values are gathered from the members' own records, and the series may have further members that aren't given here. A pair of members is compared in the methods that have both. The methods disagree on it if two put it in opposite orders, each by more than any stated margin, and it's otherwise too close to tell if one is within that margin. Signs are counted likewise. A percentage is null where the mean size is within the margin. Agreement between methods doesn't show that they're right.", "quantities": [{"quantity": "the barrier from the lowest earlier minimum on the surface to the saddle, in eV", "methods_and_checks": ["Plane-wave PAW DFT on slabs in the DFT code, with no zero-point terms. A learned potential proposed the structures, r²SCAN+rVV10 converged them, and any other method is a single point on those. This sort of step missed our check against measurements. Against 3 measured activation energies of hydrides' and HCl's sticking on Si(001) and Ge(001), with zero-point terms added and the lowest of our mechanisms for each, r²SCAN+rVV10 was off by 0.33 eV on average (98% of their mean size), and too low in each. On the same structures the error was 0.26 eV (77%) in HSE06-D3(BJ), 0.21 eV (62%) in rev-vdW-DF2, 0.19 eV (57%) in RPBE. An apparent activation energy of sticking is only a rough measure of the saddle's energy from the gas. RPBE has no dispersion term, so can put a state that dispersion binds, as it does a large adsorbed molecule, far too high. The methods' agreement is therefore also counted without it."], "members": [{"member": "(000-1) with bilayer steps, at two neighbouring atoms of a step's edge (bare Si and bare Si)", "note": "Its own record lists a doubt.", "r²SCAN+rVV10": 0.26, "HSE06-D3(BJ)": 0.23, "rev-vdW-DF2": 0.3, "RPBE": 0.35, "ωB97M-V": 0.2}, {"member": "(000-1), at two neighbouring top atoms (bare C and bare C)", "note": "No path was found."}, {"member": "(0001) with bilayer steps, at two neighbouring atoms of a step's edge (bare C and bare C)", "note": "No path was found."}, {"member": "(0001), at two neighbouring top atoms (bare Si and bare Si)", "note": "Its own record lists a doubt.", "r²SCAN+rVV10": 0.1, "HSE06-D3(BJ)": 0.1, "rev-vdW-DF2": 0.13, "RPBE": 0.15, "ωB97M-V": 0.08}, {"member": "(11-20), at two bonded surface atoms (bare Si and bare C)", "r²SCAN+rVV10": 0.3, "HSE06-D3(BJ)": 0.22, "rev-vdW-DF2": 0.3, "RPBE": 0.7, "ωB97M-V": 0.27}], "agreement": {"margin": 0.03, "all methods but RPBE": {"on_each_member's_sign": {"agree": 3, "disagree": 0}, "on_each_pair's_order": {"agree": 2, "disagree": 0, "too_close_to_tell": 1}}, "all methods": {"on_each_member's_sign": {"agree": 3, "disagree": 0}, "on_each_pair's_order": {"agree": 2, "disagree": 0, "too_close_to_tell": 1}}, "HSE06-D3(BJ) against r²SCAN+rVV10": {"on_each_member's_sign": {"agree": 3, "disagree": 0}, "on_each_pair's_order": {"agree": 2, "disagree": 0, "too_close_to_tell": 1}, "mean_difference": -0.0367, "mean_absolute_difference_as_percent_of_the_mean_size": 16.7, "mean_absolute_difference_in_changes_between_members_as_percent_of_their_mean_size": 40.0}, "rev-vdW-DF2 against r²SCAN+rVV10": {"on_each_member's_sign": {"agree": 3, "disagree": 0}, "on_each_pair's_order": {"agree": 2, "disagree": 0, "too_close_to_tell": 1}, "mean_difference": 0.0233, "mean_absolute_difference_as_percent_of_the_mean_size": 10.6, "mean_absolute_difference_in_changes_between_members_as_percent_of_their_mean_size": 20.0}, "ωB97M-V against r²SCAN+rVV10": {"on_each_member's_sign": {"agree": 3, "disagree": 0}, "on_each_pair's_order": {"agree": 3, "disagree": 0}, "mean_difference": -0.0367, "mean_absolute_difference_as_percent_of_the_mean_size": 16.7, "mean_absolute_difference_in_changes_between_members_as_percent_of_their_mean_size": 20.0}, "RPBE against r²SCAN+rVV10": {"on_each_member's_sign": {"agree": 3, "disagree": 0}, "on_each_pair's_order": {"agree": 3, "disagree": 0}, "mean_difference": 0.18, "mean_absolute_difference_as_percent_of_the_mean_size": 81.8, "mean_absolute_difference_in_changes_between_members_as_percent_of_their_mean_size": 175.0}}}, {"quantity": "the largest rise on the whole way from the reactants to the products, any desorption included, in eV", "methods_and_checks": ["Plane-wave PAW DFT on slabs in the DFT code, with no zero-point terms. A learned potential proposed the structures, r²SCAN+rVV10 converged them, and any other method is a single point on those. This sort of step missed our check against measurements. Against 3 measured activation energies of hydrides' and HCl's sticking on Si(001) and Ge(001), with zero-point terms added and the lowest of our mechanisms for each, r²SCAN+rVV10 was off by 0.33 eV on average (98% of their mean size), and too low in each. On the same structures the error was 0.26 eV (77%) in HSE06-D3(BJ), 0.21 eV (62%) in rev-vdW-DF2, 0.19 eV (57%) in RPBE. An apparent activation energy of sticking is only a rough measure of the saddle's energy from the gas. RPBE has no dispersion term, so can put a state that dispersion binds, as it does a large adsorbed molecule, far too high. The methods' agreement is therefore also counted without it."], "members": [{"member": "(000-1) with bilayer steps, at two neighbouring atoms of a step's edge (bare Si and bare Si)", "note": "Its own record lists a doubt.", "r²SCAN+rVV10": 0.26, "HSE06-D3(BJ)": 0.23, "rev-vdW-DF2": 0.3, "RPBE": 0.35, "ωB97M-V": 0.2}, {"member": "(000-1), at two neighbouring top atoms (bare C and bare C)", "note": "No path was found."}, {"member": "(0001) with bilayer steps, at two neighbouring atoms of a step's edge (bare C and bare C)", "note": "No path was found."}, {"member": "(0001), at two neighbouring top atoms (bare Si and bare Si)", "note": "Its own record lists a doubt.", "r²SCAN+rVV10": 0.1, "HSE06-D3(BJ)": 0.1, "rev-vdW-DF2": 0.13, "RPBE": 0.45, "ωB97M-V": 0.08}, {"member": "(11-20), at two bonded surface atoms (bare Si and bare C)", "r²SCAN+rVV10": 0.3, "HSE06-D3(BJ)": 0.22, "rev-vdW-DF2": 0.3, "RPBE": 0.94, "ωB97M-V": 0.27}], "agreement": {"margin": 0.03, "all methods but RPBE": {"on_each_member's_sign": {"agree": 3, "disagree": 0}, "on_each_pair's_order": {"agree": 2, "disagree": 0, "too_close_to_tell": 1}}, "all methods": {"on_each_member's_sign": {"agree": 3, "disagree": 0}, "on_each_pair's_order": {"agree": 1, "disagree": 1, "too_close_to_tell": 1}}, "HSE06-D3(BJ) against r²SCAN+rVV10": {"on_each_member's_sign": {"agree": 3, "disagree": 0}, "on_each_pair's_order": {"agree": 2, "disagree": 0, "too_close_to_tell": 1}, "mean_difference": -0.0367, "mean_absolute_difference_as_percent_of_the_mean_size": 16.7, "mean_absolute_difference_in_changes_between_members_as_percent_of_their_mean_size": 40.0}, "rev-vdW-DF2 against r²SCAN+rVV10": {"on_each_member's_sign": {"agree": 3, "disagree": 0}, "on_each_pair's_order": {"agree": 2, "disagree": 0, "too_close_to_tell": 1}, "mean_difference": 0.0233, "mean_absolute_difference_as_percent_of_the_mean_size": 10.6, "mean_absolute_difference_in_changes_between_members_as_percent_of_their_mean_size": 20.0}, "ωB97M-V against r²SCAN+rVV10": {"on_each_member's_sign": {"agree": 3, "disagree": 0}, "on_each_pair's_order": {"agree": 3, "disagree": 0}, "mean_difference": -0.0367, "mean_absolute_difference_as_percent_of_the_mean_size": 16.7, "mean_absolute_difference_in_changes_between_members_as_percent_of_their_mean_size": 20.0}, "RPBE against r²SCAN+rVV10": {"on_each_member's_sign": {"agree": 3, "disagree": 0}, "on_each_pair's_order": {"agree": 2, "disagree": 1}, "mean_difference": 0.36, "mean_absolute_difference_as_percent_of_the_mean_size": 163.6, "mean_absolute_difference_in_changes_between_members_as_percent_of_their_mean_size": 275.0}}}, {"quantity": "the saddle's energy from the gas, in eV", "methods_and_checks": ["Plane-wave PAW DFT on slabs in the DFT code, with no zero-point terms. A learned potential proposed the structures, r²SCAN+rVV10 converged them, and any other method is a single point on those. This sort of step missed our check against measurements. Against 3 measured activation energies of hydrides' and HCl's sticking on Si(001) and Ge(001), with zero-point terms added and the lowest of our mechanisms for each, r²SCAN+rVV10 was off by 0.33 eV on average (98% of their mean size), and too low in each. On the same structures the error was 0.26 eV (77%) in HSE06-D3(BJ), 0.21 eV (62%) in rev-vdW-DF2, 0.19 eV (57%) in RPBE. An apparent activation energy of sticking is only a rough measure of the saddle's energy from the gas. RPBE has no dispersion term, so can put a state that dispersion binds, as it does a large adsorbed molecule, far too high. The methods' agreement is therefore also counted without it."], "members": [{"member": "(000-1) with bilayer steps, at two neighbouring atoms of a step's edge (bare Si and bare Si)", "note": "Its own record lists a doubt. The program warned of one of its states in RPBE.", "r²SCAN+rVV10": -0.79, "HSE06-D3(BJ)": -1.09, "rev-vdW-DF2": -0.91, "RPBE": 0.3, "ωB97M-V": -1.26}, {"member": "(000-1), at two neighbouring top atoms (bare C and bare C)", "note": "No path was found."}, {"member": "(0001) with bilayer steps, at two neighbouring atoms of a step's edge (bare C and bare C)", "note": "No path was found."}, {"member": "(0001), at two neighbouring top atoms (bare Si and bare Si)", "note": "Its own record lists a doubt.", "r²SCAN+rVV10": -0.61, "HSE06-D3(BJ)": -0.96, "rev-vdW-DF2": -0.76, "RPBE": 0.45, "ωB97M-V": -1.09}, {"member": "(11-20), at two bonded surface atoms (bare Si and bare C)", "r²SCAN+rVV10": -0.16, "HSE06-D3(BJ)": -0.34, "rev-vdW-DF2": -0.14, "RPBE": 0.94, "ωB97M-V": -0.3}], "agreement": {"margin": 0.03, "all methods but RPBE": {"on_each_member's_sign": {"agree": 3, "disagree": 0}, "on_each_pair's_order": {"agree": 3, "disagree": 0}}, "all methods": {"on_each_member's_sign": {"agree": 0, "disagree": 3}, "on_each_pair's_order": {"agree": 3, "disagree": 0}}, "HSE06-D3(BJ) against r²SCAN+rVV10": {"on_each_member's_sign": {"agree": 3, "disagree": 0}, "on_each_pair's_order": {"agree": 3, "disagree": 0}, "mean_difference": -0.277, "mean_absolute_difference_as_percent_of_the_mean_size": 53.2, "mean_absolute_difference_in_changes_between_members_as_percent_of_their_mean_size": 27.0}, "rev-vdW-DF2 against r²SCAN+rVV10": {"on_each_member's_sign": {"agree": 3, "disagree": 0}, "on_each_pair's_order": {"agree": 3, "disagree": 0}, "mean_difference": -0.0833, "mean_absolute_difference_as_percent_of_the_mean_size": 18.6, "mean_absolute_difference_in_changes_between_members_as_percent_of_their_mean_size": 27.0}, "ωB97M-V against r²SCAN+rVV10": {"on_each_member's_sign": {"agree": 3, "disagree": 0}, "on_each_pair's_order": {"agree": 3, "disagree": 0}, "mean_difference": -0.363, "mean_absolute_difference_as_percent_of_the_mean_size": 69.9, "mean_absolute_difference_in_changes_between_members_as_percent_of_their_mean_size": 54.0}, "RPBE against r²SCAN+rVV10": {"on_each_member's_sign": {"agree": 0, "disagree": 3}, "on_each_pair's_order": {"agree": 3, "disagree": 0}, "mean_difference": 1.08, "mean_absolute_difference_as_percent_of_the_mean_size": 208.3, "mean_absolute_difference_in_changes_between_members_as_percent_of_their_mean_size": 6.3}}}, {"quantity": "the adsorption energy, in eV", "methods_and_checks": ["Plane-wave PAW DFT on slabs in the DFT code, with no zero-point terms. A learned potential proposed the structures, r²SCAN+rVV10 converged them, and any other method is a single point on those. This sort of step missed our check against measurements. Against 3 measured activation energies of hydrides' and HCl's sticking on Si(001) and Ge(001), with zero-point terms added and the lowest of our mechanisms for each, r²SCAN+rVV10 was off by 0.33 eV on average (98% of their mean size), and too low in each. On the same structures the error was 0.26 eV (77%) in HSE06-D3(BJ), 0.21 eV (62%) in rev-vdW-DF2, 0.19 eV (57%) in RPBE. An apparent activation energy of sticking is only a rough measure of the saddle's energy from the gas. RPBE has no dispersion term, so can put a state that dispersion binds, as it does a large adsorbed molecule, far too high. The methods' agreement is therefore also counted without it."], "members": [{"member": "(000-1) with bilayer steps, at two neighbouring atoms of a step's edge (bare Si and bare Si)", "note": "Its own record lists a doubt. The program warned of one of its states in RPBE.", "r²SCAN+rVV10": -1.05, "HSE06-D3(BJ)": -1.31, "rev-vdW-DF2": -1.21, "RPBE": -0.05, "ωB97M-V": -1.46}, {"member": "(0001) with bilayer steps, at two neighbouring atoms of a step's edge (bare C and bare C)", "r²SCAN+rVV10": -0.34, "HSE06-D3(BJ)": -0.42, "rev-vdW-DF2": -0.34, "RPBE": 0.2, "ωB97M-V": -0.42}, {"member": "(0001), at two neighbouring top atoms (bare Si and bare Si)", "note": "Its own record lists a doubt.", "r²SCAN+rVV10": -0.71, "HSE06-D3(BJ)": -1.05, "rev-vdW-DF2": -0.89, "RPBE": 0.3, "ωB97M-V": -1.17}, {"member": "(11-20), at two bonded surface atoms (bare Si and bare C)", "r²SCAN+rVV10": -0.46, "HSE06-D3(BJ)": -0.56, "rev-vdW-DF2": -0.44, "RPBE": 0.24, "ωB97M-V": -0.57}], "agreement": {"margin": 0.03, "all methods but RPBE": {"on_each_member's_sign": {"agree": 4, "disagree": 0}, "on_each_pair's_order": {"agree": 6, "disagree": 0}}, "all methods": {"on_each_member's_sign": {"agree": 1, "disagree": 3}, "on_each_pair's_order": {"agree": 3, "disagree": 3}}, "HSE06-D3(BJ) against r²SCAN+rVV10": {"on_each_member's_sign": {"agree": 4, "disagree": 0}, "on_each_pair's_order": {"agree": 6, "disagree": 0}, "mean_difference": -0.195, "mean_absolute_difference_as_percent_of_the_mean_size": 30.5, "mean_absolute_difference_in_changes_between_members_as_percent_of_their_mean_size": 39.5}, "rev-vdW-DF2 against r²SCAN+rVV10": {"on_each_member's_sign": {"agree": 4, "disagree": 0}, "on_each_pair's_order": {"agree": 6, "disagree": 0}, "mean_difference": -0.08, "mean_absolute_difference_as_percent_of_the_mean_size": 14.1, "mean_absolute_difference_in_changes_between_members_as_percent_of_their_mean_size": 31.9}, "ωB97M-V against r²SCAN+rVV10": {"on_each_member's_sign": {"agree": 4, "disagree": 0}, "on_each_pair's_order": {"agree": 6, "disagree": 0}, "mean_difference": -0.265, "mean_absolute_difference_as_percent_of_the_mean_size": 41.4, "mean_absolute_difference_in_changes_between_members_as_percent_of_their_mean_size": 60.5}, "RPBE against r²SCAN+rVV10": {"on_each_member's_sign": {"agree": 1, "disagree": 3}, "on_each_pair's_order": {"agree": 3, "disagree": 3}, "mean_difference": 0.812, "mean_absolute_difference_as_percent_of_the_mean_size": 127.0, "mean_absolute_difference_in_changes_between_members_as_percent_of_their_mean_size": 71.8}}}, {"quantity": "the reaction energy, in eV", "methods_and_checks": ["Plane-wave PAW DFT on slabs in the DFT code, with no zero-point terms. A learned potential proposed the structures, r²SCAN+rVV10 converged them, and any other method is a single point on those. This sort of step missed our check against measurements. Against 3 measured activation energies of hydrides' and HCl's sticking on Si(001) and Ge(001), with zero-point terms added and the lowest of our mechanisms for each, r²SCAN+rVV10 was off by 0.33 eV on average (98% of their mean size), and too low in each. On the same structures the error was 0.26 eV (77%) in HSE06-D3(BJ), 0.21 eV (62%) in rev-vdW-DF2, 0.19 eV (57%) in RPBE. An apparent activation energy of sticking is only a rough measure of the saddle's energy from the gas. RPBE has no dispersion term, so can put a state that dispersion binds, as it does a large adsorbed molecule, far too high. The methods' agreement is therefore also counted without it."], "members": [{"member": "(000-1) with bilayer steps, at two neighbouring atoms of a step's edge (bare Si and bare Si)", "note": "Its own record lists a doubt. The program warned of one of its states in RPBE.", "r²SCAN+rVV10": -2.43, "HSE06-D3(BJ)": -2.7, "rev-vdW-DF2": -2.41, "RPBE": -1.25, "ωB97M-V": -2.97}, {"member": "(000-1), at two neighbouring top atoms (bare C and bare C)", "note": "Its own record lists a doubt.", "r²SCAN+rVV10": -3.52, "HSE06-D3(BJ)": -3.88, "rev-vdW-DF2": -3.69, "RPBE": -2.34, "ωB97M-V": -4.15}, {"member": "(0001) with bilayer steps, at two neighbouring atoms of a step's edge (bare C and bare C)", "r²SCAN+rVV10": -2.36, "HSE06-D3(BJ)": -2.79, "rev-vdW-DF2": -2.56, "RPBE": -1.17, "ωB97M-V": -2.97}, {"member": "(0001), at two neighbouring top atoms (bare Si and bare Si)", "note": "Its own record lists a doubt.", "r²SCAN+rVV10": -2.59, "HSE06-D3(BJ)": -2.91, "rev-vdW-DF2": -2.58, "RPBE": -1.4, "ωB97M-V": -3.15}, {"member": "(11-20), at two bonded surface atoms (bare Si and bare C)", "r²SCAN+rVV10": -2.08, "HSE06-D3(BJ)": -2.26, "rev-vdW-DF2": -1.91, "RPBE": -0.59, "ωB97M-V": -2.31}], "agreement": {"margin": 0.03, "all methods but RPBE": {"on_each_member's_sign": {"agree": 5, "disagree": 0}, "on_each_pair's_order": {"agree": 8, "disagree": 1, "too_close_to_tell": 1}}, "all methods": {"on_each_member's_sign": {"agree": 5, "disagree": 0}, "on_each_pair's_order": {"agree": 8, "disagree": 1, "too_close_to_tell": 1}}, "HSE06-D3(BJ) against r²SCAN+rVV10": {"on_each_member's_sign": {"agree": 5, "disagree": 0}, "on_each_pair's_order": {"agree": 9, "disagree": 1}, "mean_difference": -0.312, "mean_absolute_difference_as_percent_of_the_mean_size": 12.0, "mean_absolute_difference_in_changes_between_members_as_percent_of_their_mean_size": 19.0}, "rev-vdW-DF2 against r²SCAN+rVV10": {"on_each_member's_sign": {"agree": 5, "disagree": 0}, "on_each_pair's_order": {"agree": 8, "disagree": 1, "too_close_to_tell": 1}, "mean_difference": -0.034, "mean_absolute_difference_as_percent_of_the_mean_size": 4.4, "mean_absolute_difference_in_changes_between_members_as_percent_of_their_mean_size": 29.9}, "ωB97M-V against r²SCAN+rVV10": {"on_each_member's_sign": {"agree": 5, "disagree": 0}, "on_each_pair's_order": {"agree": 9, "disagree": 0, "too_close_to_tell": 1}, "mean_difference": -0.514, "mean_absolute_difference_as_percent_of_the_mean_size": 19.8, "mean_absolute_difference_in_changes_between_members_as_percent_of_their_mean_size": 28.0}, "RPBE against r²SCAN+rVV10": {"on_each_member's_sign": {"agree": 5, "disagree": 0}, "on_each_pair's_order": {"agree": 10, "disagree": 0}, "mean_difference": 1.25, "mean_absolute_difference_as_percent_of_the_mean_size": 48.0, "mean_absolute_difference_in_changes_between_members_as_percent_of_their_mean_size": 20.3}}}]}